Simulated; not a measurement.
{"formula": "Gd(NO3)(OH)2", "space_group": "P2_1", "property": "dielectric response", "method": {"name": "r²SCAN+rVV10 finite displacements for the vibrations and the Born charges, by forces and Berry phases, and HSE06 perturbation theory for the electronic permittivity, at 0 K, in its magnetic order and averaged over that order's domains", "program": "dft", "known_error": "In our tests of this method on magnetic insulators in which HSE06 gave a value, most of them with a U, the electronic permittivity was typically 5% from the measured one (12 crystals, whose mean errors reached 10%), and the static one typically 7% (15, many measured at room temperature, whose mean errors reached 21%), but no tested crystal was molecular or hydrogen-bonded or was made of layers or chains."}, "notes": ["Perturbation theory here doesn't take r²SCAN with spin, so the electronic permittivity is HSE06's, on the same structure.", "Harmonic stretches of bonds to H lie several per cent above the real ones.", "Any group that turns in the real crystal, and would add to the static permittivity, is held here in one orientation.", "The indices and the reflectance, at normal incidence, hold well below the gap and above the vibrations, and the polarisability is by Clausius and Mossotti's relation. A single permittivity is a mean over directions, and the single index and the reflectance follow from the mean electronic permittivity. The principal indices are listed lowest first, and the birefringence is their spread.", "Tensors have x along a and y in the plane of a and b, and a Born tensor is that of the atom at its site's listed position, with a row for each direction of the field. An element's sites are numbered in the structure's order.", "The listed frequencies are harmonic, at Γ and transverse, with each degenerate set given once. Stability away from Γ wasn't calculated.", "The static permittivity is for a cell that keeps its shape, so it leaves out any part from a piezoelectric strain.", "The remaining notes are on the crystal's structure and ground state.", "The gap in r²SCAN+rVV10 is typically 20 to 30% too narrow, by our tests.", "r²SCAN+rVV10 can choose the wrong magnetic order, or give one to a crystal that really has none."], "structure": {"cell": {"a": 6.245, "b": 3.71, "c": 7.663, "beta": 97}, "sites": [["Gd", "2a", 0.2362, 0, 0.4059], ["N", "2a", 0.28, 0.3772, 0.0686], ["H", "2a", 0.0999, 0.9968, 0.7613], ["H", "2a", 0.3337, 0.4795, 0.6909], ["O", "2a", 0.0229, 0.0049, 0.6437], ["O", "2a", 0.1546, 0.115, 0.0773], ["O", "2a", 0.3138, 0.5116, 0.9296], ["O", "2a", 0.3742, 0.4974, 0.2146], ["O", "2a", 0.3766, 0.4942, 0.574]], "relaxed_in": "r²SCAN+rVV10", "starting_structure": "a measured one from the Crystallography Open Database"}, "values": {"static_permittivity": 7.61, "electronic_permittivity": 2.95, "ionic_permittivity": 4.66, "refractive_index": 1.72, "principal_refractive_indices": [1.654, 1.714, 1.778], "birefringence": 0.124, "reflectance_below_the_gap": 0.07, "electronic_polarisability_Å3_per_formula_unit": 8.28, "static_permittivity_tensor": [[7.49, 0, -0.08], [0, 8.67, 0], [-0.08, 0, 6.66]], "electronic_permittivity_tensor": [[2.75, 0, -0.07], [0, 2.94, 0], [-0.07, 0, 3.15]], "born_charges_e": [{"site": "Gd", "mean": 3.76, "tensor": [[3.62, 0.07, -0.15], [-0.13, 4.09, -0.21], [-0.2, -0.04, 3.57]]}, {"site": "N", "mean": 2.04, "tensor": [[1.24, 1.21, -0.06], [1.25, 1.75, -0.16], [-0.12, -0.38, 3.11]]}, {"site": "H1", "mean": 0.41, "tensor": [[0.35, 0.04, 0.02], [-0.04, 0.38, 0.05], [0.06, 0, 0.51]]}, {"site": "H2", "mean": 0.55, "tensor": [[0.42, 0.01, -0.12], [-0.01, 0.34, -0.07], [-0.1, -0.01, 0.88]]}, {"site": "O1", "mean": -1.59, "tensor": [[-1.73, -0.01, 0.32], [0.02, -1.64, -0.05], [0.27, 0, -1.4]]}, {"site": "O2", "mean": -1.06, "tensor": [[-0.85, -0.71, 0.06], [-0.65, -1.25, 0.2], [0.06, 0.23, -1.07]]}, {"site": "O3", "mean": -1.11, "tensor": [[-0.58, -0.34, 0.39], [-0.29, -0.73, 0.54], [0.42, 0.56, -2.02]]}, {"site": "O4", "mean": -1.27, "tensor": [[-0.69, -0.29, -0.2], [-0.23, -1.09, -0.4], [-0.15, -0.34, -2.04]]}, {"site": "O5", "mean": -1.73, "tensor": [[-1.78, -0.04, -0.27], [-0.01, -1.86, 0.04], [-0.25, -0.04, -1.54]]}], "infrared_active_frequencies_cm-1": [76, 96, 108, 111, 145, 150, 159, 187, 194, 195, 209, 217, 224, 245, 246, 252, 277, 291, 303, 321, 334, 359, 368, 389, 395, 419, 452, 605, 623, 716, 718, 721, 722, 742, 744, 757, 764, 796, 806, 815, 827, 1080, 1080, 1308, 1327, 1508, 1522, 3699, 3701, 3714, 3719], "permittivity_that_each_adds": [0.67, 0.25, 0.0, 0.48, 0.02, 0.01, 0.0, 0.63, 0.0, 0.12, 0.05, 0.06, 0.14, 0.12, 0.1, 0.52, 0.25, 0.22, 0.01, 0.13, 0.15, 0.0, 0.0, 0.0, 0.04, 0.01, 0.07, 0.19, 0.0, 0.0, 0.02, 0.11, 0.01, 0.01, 0.0, 0.0, 0.01, 0.03, 0.0, 0.01, 0.0, 0.01, 0.0, 0.04, 0.03, 0.02, 0.09, 0.01, 0.0, 0.01, 0.0], "other_optical_frequencies_cm-1": [], "highest_polar_longitudinal_frequency_cm-1": 3737}, "ground_state": {"method": "r²SCAN+rVV10", "program": "dft", "energy_above_hull_meV_per_atom": 0, "magnetic_order": "antiferromagnetic"}, "notes_on_the_results": {"notes": ["Light that passes straight through the layers has indices of 1.657 and 1.714, which differ by 0.057.", "For a field straight across the layers the static permittivity is 6.66. Of the 4.66 that the ions add to the mean permittivity, 0.67 comes from the vibration at 76 cm⁻¹ (kinetic energy 68% O, 19% Gd and 14% N), 0.63 from that at 187 cm⁻¹ (64% O, 22% Gd and 14% N) and 0.52 from that at 252 cm⁻¹ (87% O). The polar vibrations' mean frequency, weighted by what each adds and taken over inverse squares, is 142 cm⁻¹.", "The lowest optical vibration's kinetic energy is 68% O, 19% Gd and 14% N, and the highest one's 94% H.", "For comparison, the crystal was relaxed again and calculated wholly in PBEsol, without dispersion forces. Its volume there is 1.0% larger. Its gap on the k-mesh is then 3.51 eV. That gives a mean electronic permittivity of 3.30 and a static one of 8.47, with the lowest vibration at 72 cm⁻¹. That relaxation, and any run in PBEsol with phonons or Berry phases, count in this record's times, but not in its values."]}, "run_times": {"this_property": ["r²SCAN+rVV10 finite-difference Γ-point phonons with their ground state (36 atoms, 36 k-points, spin-polarised): 66 min on 16 vCPUs (AMD EPYC).", "r²SCAN+rVV10 single point with Berry-phase polarisation, 109 runs (36 atoms, 36 k-points, spin-polarised): 18 to 58 s each on 16 vCPUs, summing to 50 min.", "HSE06 single point (36 atoms, 8 k-points, spin-polarised): 44 s on 16 vCPUs (AMD EPYC).", "HSE06 DFPT permittivity and Born charges with their ground state (36 atoms, 8 k-points, further k-points of its own for the field's response, spin-polarised): 12 min on 16 vCPUs (AMD EPYC).", "PBEsol single point (36 atoms, 36 k-points, spin-polarised): 17 s on 16 vCPUs (AMD EPYC).", "PBEsol relaxation, 2 runs (36 atoms, spin-polarised): 49 s (120 k-points, 2 steps) and 57 s (36 k-points, 10 steps) on 16 vCPUs (AMD EPYC).", "PBEsol single point with band energies, 3 runs (36 atoms, 120 k-points, spin-polarised): from 56 s (bands at 30 k-points) to 75 s (bands at 112 k-points) on 16 vCPUs (AMD EPYC), summing to 3.3 min.", "PBEsol DFPT Γ-point phonons, permittivity and Born charges with their ground state (36 atoms, 36 k-points, further k-points of its own for the field's response, spin-polarised): 3.7 min on 16 vCPUs (AMD EPYC).", "Together these used 37 vCPU-hours."]}}